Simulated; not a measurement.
{"formula": "KFeCl3", "space_group": "Pnma", "property": "magnetic ground state among collinear orders", "method": {"name": "r²SCAN+U (U = 2.5 eV on Fe)", "program": "dft", "known_error": "On oxides and halides with a U in our tests, it told rightly whether a magnet has a net moment or is an antiferromagnet in 158 of 184, missed measured ordered moments by 0.3 μB on average, and gave an order to 10 of 11 that really have none. Its competing phases and elements may have used one too. Put on one zero, their energies agreed within 0.13 meV per atom in nine of ten, but about one magnetic run in fifty ended in another state."}, "notes": ["The moments are spins alone, and a site's is that within a sphere whose radius is about 0.4 of its atom's shortest bond.", "A label such as Cl1 counts that element's sites, in the structure's order.", "In our tests on five chlorides and bromides, the gap in r²SCAN with a U was up to 1.5 eV too narrow."], "caution": "Some of these results are doubtful; see the notes after them.", "values": {"magnetic_order": "antiferromagnetic", "kind_of_order_is_decided_in_this_method": false, "net_moment_μB_per_formula_unit": 0.0, "site_moments_μB": {"Fe": [3.57, -3.57], "Cl1": [0.05, -0.05], "Cl2": [0.06, -0.06], "Cl3": [0.08, -0.08]}, "list_of_orders": [{"order": "the ground state's order (spins opposed in none of the Fe–Fe pairs at 3.76 Å, none at 6.38 Å and all at 7.11 Å)", "energy_meV_per_magnetic_atom": -0.4}, {"order": "spins opposed in none of the Fe–Fe pairs at 3.76 Å, all at 6.38 Å and half at 7.11 Å", "energy_meV_per_magnetic_atom": -0.4}, {"order": "parallel spins", "energy_meV_per_magnetic_atom": 0}, {"order": "spins opposed in half of the Fe–Fe pairs at 3.76 Å, half at 6.38 Å and half at 7.11 Å", "energy_meV_per_magnetic_atom": 0.7}, {"order": "spins opposed in all of the Fe–Fe pairs at 3.76 Å, all at 6.38 Å and all at 7.11 Å", "energy_meV_per_magnetic_atom": 1.5}]}, "structure": {"cell": {"a": 8.776, "b": 3.859, "c": 14.117}, "sites": [["K", "4c", 0.06, 0.25, 0.1732], ["Fe", "4c", 0.3363, 0.25, 0.9483], ["Cl", "4c", 0.2262, 0.25, 0.7954], ["Cl", "4c", 0.3237, 0.25, 0.5071], ["Cl", "4c", 0.478, 0.25, 0.099]], "relaxed_in": "r²SCAN+U (U = 2.5 eV on Fe)", "starting_structure": "a measured one from the Crystallography Open Database"}, "ground_state": {"method": "r²SCAN+U", "program": "dft", "energy_above_hull_meV_per_atom": 0}, "notes_on_the_results": {"notes": ["By their coarse meshes of k-points, the list's energies can be several meV off.", "An atom of Fe has a shortest bond of 2.36 Å, against 2.49 in the starting structure.", "The magnetic order is undecided, since the lowest states are too close to rank with confidence. One of them has a net moment of 4.0 μB per formula unit, and the values are for another. Spins are parallel out to 6.63 Å, and opposed in all of the Fe–Fe pairs at 7.11 Å and in all at 7.47 Å. The spins form (100) layers 1.5 to 2.9 Å apart, two up and two down.", "This is the lowest state found from 13 collinear starts. The list's distances and energies, per Fe, are from rougher runs with fewer k-points, on the structure relaxed from parallel spins. With the full k-points, and relaxed only where that promised a gain, this state lies 0.5 meV per Fe below parallel spins. Relaxing this order promised next to no gain, so its structure is the one to which the parallel start relaxed. In the rougher runs, an opposed order at +1.7 meV per Fe has a gap in r²SCAN+U that is 0.14 eV wider than parallel spins'. The list leaves out further states, from +1.6 up.", "The electrons with a U may settle in several states, and this is the lowest that a search found in this cell."]}}